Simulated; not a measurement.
{"formula": "GaCrCl2F", "space_group": "P4/mmm", "property": "effective masses", "method": {"name": "r²SCAN+U without spin–orbit coupling or phonons, as the bare bands' conductivity masses, averaged over each edge's carriers at 300 K", "program": "The DFT code and BoltzTraP2 26.3.1", "known_error": "We have no test on magnets, whose masses depend strongly on the functional and the U."}, "notes": ["A carrier's mass is the harmonic mean over directions.", "The distance to the next band is the least at one k-point, among the states within 0.1 eV of the edge.", "The masses are averaged over magnetic domains.", "The moments are held in their order, which a real crystal may have lost at 300 K. Another order, even of nearly the same energy, can halve or double a heavy mass.", "Values are capped at 50 mₑ. A heavier mass is only rough, and the interpolation's noise can make it far too light.", "These masses can depend strongly on the U, and with the same U two codes differed by a quarter in one of our tests. Real carriers in such a crystal may hop as small polarons, which are left out.", "The remaining notes are on the crystal's structure and ground state.", "In our tests on five chlorides and bromides, the gap in r²SCAN with a U was up to 1.5 eV too narrow. We have tested no fluoride, whose gap may be several eV too narrow.", "r²SCAN+U can choose the wrong magnetic order, or give one to a crystal that really has none."], "caution": "Some of these results are doubtful; see the notes after them.", "structure": {"cell": {"a": 5.131, "c": 3.884}, "sites": [["Ga", "1a", 0, 0, 0], ["Cr", "1d", 0.5, 0.5, 0.5], ["Cl", "2e", 0, 0.5, 0.5], ["F", "1c", 0.5, 0.5, 0]], "relaxed_in": "r²SCAN+U (U = 1 eV on Cr)", "starting_structure": "a calculated one from the Alexandria database"}, "values": {"electron_mass_mₑ": 0.34, "electron_masses_by_direction_mₑ": {"in the ab plane": 0.41, "along c": 0.25}, "electron_density_of_states_mass_mₑ": 0.34, "effective_density_of_conduction_states_at_300_K_per_cm3": 5e+18, "distance_to_the_next_conduction_band_of_its_spin_eV": 0.34, "hole_mass_mₑ": 1.9, "hole_masses_by_direction_mₑ": {"in the ab plane": 1.2, "along c": "over 50"}, "hole_density_of_states_mass_mₑ": 5.2, "effective_density_of_valence_states_at_300_K_per_cm3": 3e+20, "distance_to_the_next_valence_band_of_its_spin_eV": 0.89}, "ground_state": {"method": "r²SCAN+U", "program": "dft", "energy_above_hull_meV_per_atom": 115, "magnetic_order": "antiferromagnetic", "kind_of_order_is_decided_in_this_method": false}, "notes_on_the_results": {"notes": ["Holes: 1.24 mₑ in the ab plane and 1300 along c, with a harmonic mean of 1.86. Their density-of-states mass, with all bands and valleys, is 5.23 mₑ. At the edge's own wavevector, the next band of its spin lies 1.17 eV lower. Among the states within 0.1 eV of the edge, that vertical distance falls to about 0.89 eV.", "The gap of these bands, 0.74 eV, is well under HSE06's, 1.66, but HSE06 can overstate the gaps of such compounds, so either may be the nearer.", "The magnetic cell is twice as large as the crystal's primitive cell. That folds the bands, so the next band can be the same one, brought from another wavevector.", "The remaining notes are on the crystal's structure and ground state.", "The magnetic order is in doubt, since the runs that ranked the orders may have filled the orbitals differently.", "In its magnetic order, a distortion strains the crystal by up to 0.8%, which is averaged out in the structure that is given."]}, "run_times": {"this_property": ["r²SCAN+U single point with band energies, 6 runs (10 atoms, 512 k-points, spin-polarised): from 12 s (bands at 88 k-points) to 35 s (bands at 320 k-points) on 16 vCPUs (Intel Xeon), summing to 2.2 min.", "BoltzTraP2, band interpolation and Boltzmann transport (10 atoms, 6 bands, 585 irreducible k-points): 17 s on 4 vCPUs (Intel Xeon).", "Together these used 36 vCPU-minutes."]}}